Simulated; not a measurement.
{"formula": "Na3OsCl8", "space_group": "C222", "property": "relaxed structure and formation energy", "method": {"name": "r²SCAN+rVV10", "program": "dft"}, "notes": ["A learned potential took the relaxation's first steps, and DFT finished it. No distortion of lower symmetry was looked for, except any that an order of spins or orbitals brings, so the crystal may be unstable against one.", "The values with spin–orbit coupling rest on a further run, with no atom moved and the spins started along c. All the others leave it out.", "The hull is built from a list of measured and predicted phases of these elements, in the same method. Most of those were relaxed by a learned potential and then loosely by DFT, which in a few left the potential's cell as it was.", "In our tests the cohesive energies of 22 transition metals missed by 0.4 eV per atom on average, and a compound carries its elements' errors in proportion.", "A label such as Na1 counts that element's sites, in the structure's order.", "The formation energy is relative to bcc Na, hcp Os and Cl₂ molecules.", "Our list of phases has no other structure of this formula, so none was compared.", "Its gap is called direct or indirect in the zone of the magnetic cell, which is twice as large as the crystal's primitive cell and folds its bands.", "Its two gaps alone don't show whether spin–orbit coupling has inverted the bands.", "Without a U, the gap in r²SCAN+rVV10 of a compound with moments on an open d shell can be several times too narrow.", "The magnetic orders were compared without spin–orbit coupling, which is strong on Os, and can change which is lowest.", "r²SCAN+rVV10 can choose the wrong magnetic order, or give one to a crystal that really has none."], "values": {"formation_energy_eV_per_atom": -1.327, "energy_above_hull_meV_per_atom": 96, "cohesive_energy_eV_per_atom": 3.2, "band_gap_eV": 0.17, "gap_is_direct": true, "least_direct_gap_eV": 0.17, "density_g_per_cm3": 2.85, "volume_Å3_per_atom": 26.38, "magnetic_order": "antiferromagnetic", "kind_of_order_is_decided_in_this_method": true, "net_moment_μB_per_formula_unit": 0.0, "formation_energy_with_spin_orbit_eV_per_atom": -1.328, "band_gap_with_spin_orbit_eV": 0.09, "dimensions_of_bonding": 3, "is_polar": false, "nearest_neighbours_Å": {"Os–Cl": 2.31, "Na–Cl": 2.59}, "neighbours": {"Na1": "6 Cl (2 at 2.63 and 4 at 2.88 Å) [NaCl₆ octahedron, angles 70 to 110°]", "Na2": "6 Cl (2 at 2.59, 2 at 2.76 and 2 at 2.91 Å) [NaCl₆ octahedron, uneven bonds, angles 71 to 102°]", "Os": "6 Cl (2 at 2.31 and 4 at 2.32 Å) [OsCl₆ octahedron]", "Cl1": "3 Na (2 at 2.59 and 1 at 2.63 Å)", "Cl2": "1 Os at 2.31 Å and 2 Na at 2.91 Å", "Cl3": "1 Os at 2.32 Å and 2 Na at 2.76 and 2.88 Å"}, "shortest_distances_of_other_pairs_Å": {"Na–Na": 3.7, "Na–Os": 3.92}, "lowest_mixture_of_other_formulas": [{"formula": "NaOsCl6", "space_group": "P4_2/m", "share_of_atoms": 0.667, "formation_energy_eV_per_atom": -1.06, "structure_is_from": "OQMD"}, {"formula": "NaCl", "space_group": "Fm-3m", "share_of_atoms": 0.333, "formation_energy_eV_per_atom": -2.147, "structure_is_from": "the Materials Project"}], "energy_above_that_mixture_meV_per_atom": 96}, "structure": {"cell": {"a": 7.535, "b": 10.568, "c": 7.951}, "sites": [["Na", "2a", 0, 0, 0], ["Na", "4k", 0.25, 0.25, 0.7761], ["Os", "2d", 0, 0, 0.5], ["Cl", "4g", 0, 0.2493, 0], ["Cl", "4h", 0, 0.219, 0.5], ["Cl", "8l", 0.2198, -0.0048, 0.7038]], "relaxed_in": "r²SCAN+rVV10", "before_relaxation": {"source": "a calculated one from the Alexandria database", "space_group": "C222", "cell": {"a": 7.842, "b": 11.494, "c": 8.166}, "sites": [["Na", "2a", 0, 0, 0], ["Na", "4k", 0.25, 0.25, 0.7836], ["Os", "2d", 0, 0, 0.5], ["Cl", "4g", 0, 0.2298, 0], ["Cl", "4h", 0, 0.2023, 0.5], ["Cl", "8l", 0.212, 0.0016, 0.7002]]}}, "notes_on_the_results": {"notes": ["Through its 6 Cl, Na1 shares edges with 4 Na and 2 Os. Through its 6 Cl, Na2 shares edges with 2 Na and 2 Os, and corners with 4 Na (Na–Cl–Na 167 to 180°). Through its 6 Cl, Os shares edges with 6 Na."], "on_the_method": {"known_error": "On compounds with a large volume per atom in our tests, it missed measured formation enthalpies by 0.06 eV per atom and volumes by 1.7% on average. Its competing phases and elements may have used any of our builds. Put on one zero, their energies agreed within 0.13 meV per atom in nine of ten, but about one magnetic run in fifty ended in another state."}}, "run_times": {"relaxation_and_ground_state": ["The learned potential PET-MAD, first guess at the structure, which DFT may not use (12 atoms): 11 s on 4 vCPUs (Intel Xeon).", "r²SCAN+rVV10 single point, 2 runs (12 atoms): 19 s (108 k-points, light settings) and 28 s (45 k-points, spin-polarised) on 4 vCPUs (Intel Xeon).", "r²SCAN+rVV10 single point, 18 runs (spin-polarised): from 5 s (12 atoms, 84 k-points, light settings) to 3.0 min (24 atoms, 180 k-points) on 16 vCPUs, summing to 9.3 min.", "r²SCAN+rVV10 relaxation (12 atoms, 144 k-points, spin-polarised, 6 steps): 42 s on 16 vCPUs (Intel Xeon).", "r²SCAN+rVV10 single point with band energies, 3 runs (24 atoms, spin-polarised): from 22 s (24 k-points, bands at 10 k-points) to 85 s (180 k-points, bands at 43 k-points) on 16 vCPUs (Intel Xeon), summing to 2.6 min.", "r²SCAN+rVV10+SOC single point with band energies, 2 runs (24 atoms, 24 k-points): 42 s (bands at 10 k-points) and 42 s (with a search for the band edges over many further k-points) on 16 vCPUs (Intel Xeon).", "Together these used 3.8 vCPU-hours."]}}